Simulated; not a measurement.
{"formula": "Ba2FeTiO6", "space_group": "P3m1", "property": "relaxed structure and formation energy", "method": {"name": "r²SCAN+U (U = 2.5 eV on Fe and 1.4 eV on Ti)", "program": "dft", "known_error": "On oxides and halides with a U in our tests, it missed measured formation enthalpies by 0.03 eV per atom and volumes by 1% on average. Its competing phases and elements may have used any of our builds. Put on one zero, their energies agreed within 0.13 meV per atom in nine of ten, but about one magnetic run in fifty ended in another state."}, "notes": ["A learned potential took the relaxation's first steps, and DFT finished it. No distortion of lower symmetry was looked for, except any that an order of spins or orbitals brings, so the crystal may be unstable against one.", "The hull is built from a list of measured and predicted phases of these elements, in the same method. Most of those were relaxed by a learned potential and then loosely by DFT, which in a few left the potential's cell as it was.", "The energies of the metals with a U, and of O₂, F₂ and Cl₂, each have a shift that is fitted to measured formation enthalpies.", "The states at the Fermi level are averaged over about 0.1 eV.", "A label such as Ba1 counts that element's sites, in the structure's order.", "The formation energy is relative to bcc Ba, Fe's fitted energy, Ti's fitted energy and O₂'s fitted energy.", "r²SCAN+U can choose the wrong magnetic order, or give one to a crystal that really has none."], "caution": "Some of these results are doubtful; see the notes after them.", "values": {"formation_energy_eV_per_atom": -2.784, "energy_above_hull_meV_per_atom": 32, "band_gap_eV": 0.0, "states_at_fermi_level_per_eV_per_atom": 0.17, "unenhanced_sommerfeld_coefficient_mJ_per_K2_per_mol_of_atoms": 0.4, "density_g_per_cm3": 6.01, "volume_Å3_per_atom": 13.11, "magnetic_order": "ferrimagnetic", "kind_of_order_is_decided_in_this_method": true, "net_moment_μB_per_formula_unit": 0.67, "dimensions_of_bonding": 3, "is_polar": true, "nearest_neighbours_Å": {"Fe–O": 1.89, "Ti–O": 1.9, "Ba–O": 2.81}, "neighbours": {"Ba1, Ba2, Ba5 and Ba6": "12 O at 2.82 to 2.94 Å", "Ba3": "12 O (3 at 2.81, 6 at 2.85 and 3 at 2.89 Å) [BaO₁₂ cuboctahedron]", "Ba4": "12 O (6 at 2.86, 3 at 2.88 and 3 at 3.02 Å) [BaO₁₂ cuboctahedron]", "Fe1": "6 O (3 at 1.89 and 3 at 1.91 Å) [FeO₆ octahedron, angles 84 to 94°]", "Fe2": "6 O (3 at 1.97 and 3 at 2.07 Å) [FeO₆ octahedron, angles 75 to 95°]", "Fe3": "6 O (3 at 1.95 and 3 at 2.00 Å) [FeO₆ octahedron, angles 82 to 93°]", "Ti1, Ti2 and Ti3": "6 O at 1.90 to 2.08 Å [TiO₆ octahedron, angles 77 to 97°]", "O1": "2 Fe at 1.89 and 2.07 Å (85° apart) and 4 Ba (1 at 2.81, 2 at 2.85 and 1 at 2.88 Å)", "O2, O4, O5 and O6": "1 Fe at 1.91 to 2.00 Å, 1 Ti at 1.91 to 2.08 Å (Fe–O–Ti 85 to 179°) and 4 Ba at 2.82 to 2.94 Å", "O3": "2 Ti at 1.90 and 2.06 Å (173° apart) and 4 Ba (2 at 2.85, 1 at 2.88 and 1 at 3.02 Å)"}, "shortest_distances_of_other_pairs_Å": {"Fe–Fe": 2.67, "Fe–Ti": 2.71, "Ba–Fe": 3.38, "Ba–Ti": 3.39, "Ba–Ba": 3.93, "Ti–Ti": 3.95}, "lowest_mixture_of_other_formulas": [{"formula": "BaFeO3", "space_group": "R3m", "share_of_atoms": 0.5, "formation_energy_eV_per_atom": -2.208}, {"formula": "BaTiO3", "space_group": "R3m", "share_of_atoms": 0.5, "formation_energy_eV_per_atom": -3.412, "structure_is_from": "the Materials Project"}], "energy_above_that_mixture_meV_per_atom": 25}, "structure": {"cell": {"a": 5.695, "c": 14.006}, "sites": [["Ba", "1a", 0, 0, 0], ["Ba", "1a", 0, 0, 0.3182], ["Ba", "1b", "1/3", "2/3", 0.4997], ["Ba", "1b", "1/3", "2/3", 0.8108], ["Ba", "1c", "2/3", "1/3", 0.1604], ["Ba", "1c", "2/3", "1/3", 0.6538], ["Fe", "1a", 0, 0, 0.566], ["Fe", "1a", 0, 0, 0.7563], ["Fe", "1b", "1/3", "2/3", 0.2533], ["Ti", "1b", "1/3", "2/3", 0.0597], ["Ti", "1c", "2/3", "1/3", 0.4054], ["Ti", "1c", "2/3", "1/3", 0.9037], ["O", "3d", 0.1477, 0.8523, 0.6517], ["O", "3d", 0.1838, 0.8162, 0.1626], ["O", "3d", 0.4998, 0.5002, 0.9919], ["O", "3d", 0.5032, 0.4968, 0.3317], ["O", "3d", 0.8293, 0.1707, 0.83], ["O", "3d", 0.8374, 0.1626, 0.4924]], "relaxed_in": "r²SCAN+U (U = 2.5 eV on Fe and 1.4 eV on Ti)", "before_relaxation": {"source": "a calculated one from the Materials Project", "space_group": "P3m1", "cell": {"a": 5.762, "c": 14.198}, "sites": [["Ba", "1a", 0, 0, 0], ["Ba", "1a", 0, 0, 0.3176], ["Ba", "1b", "1/3", "2/3", 0.5006], ["Ba", "1b", "1/3", "2/3", 0.8155], ["Ba", "1c", "2/3", "1/3", 0.1612], ["Ba", "1c", "2/3", "1/3", 0.6563], ["Fe", "1a", 0, 0, 0.5647], ["Fe", "1a", 0, 0, 0.7557], ["Fe", "1b", "1/3", "2/3", 0.2542], ["Ti", "1b", "1/3", "2/3", 0.0591], ["Ti", "1c", "2/3", "1/3", 0.4092], ["Ti", "1c", "2/3", "1/3", 0.9036], ["O", "3d", 0.151, 0.849, 0.6572], ["O", "3d", 0.1845, 0.8155, 0.162], ["O", "3d", 0.4992, 0.5008, 0.9924], ["O", "3d", 0.5012, 0.4988, 0.3294], ["O", "3d", 0.8293, 0.1707, 0.832], ["O", "3d", 0.8305, 0.1695, 0.4896]]}}, "notes_on_the_results": {"notes": ["Through its 12 O, each Ba shares faces with 6 to 7 Ba, 1 to 6 Fe and 2 to 6 Ti, and corners with 9 to 12 Ba, 0 to 3 Fe and 0 to 3 Ti. Through their 6 O, Fe1 and Fe2 each share faces with 7 Ba and 1 Fe, and corners with 3 Ba and 3 Ti. Through its 6 O, Fe3 shares faces with 7 Ba and 1 Ti, and corners with 3 Ba and 3 Ti. Through its 6 O, Ti1 shares faces with 7 Ba and 1 Fe, and corners with 3 Ba and 3 Ti (Ti–O–Ti 173°). Through its 6 O, Ti2 shares faces with 8 Ba, and corners with 6 Fe. Through its 6 O, Ti3 shares faces with 8 Ba, and corners with 3 Fe and 3 Ti (Ti–O–Ti 173°).", "The crystal lies 32 meV per atom above another structure of this formula, one from our own calculations in space group R3m. That structure has a formation energy of −2.817 eV per atom and 13.4 Å³ per atom, and is listed with 20 atoms in its primitive cell. On its own mesh of k-points, that structure's gap is 1.6 eV in r²SCAN+U (a full calculation may find another magnetic order, and a gap that differs by about 1 eV).", "The Fe ions lie on a symmetry axis and, by a rough count from the net moment, may have their d level partly filled, and no run started from a Jahn–Teller distortion that alternates from ion to ion. So r²SCAN+U could have missed a gap that needs such a distortion, or an order of the orbitals or charges.", "Occupations of the d shells' natural orbitals, out of 1 for each spin, with U = 2.5 eV on Fe and 1.4 eV on Ti: Fe1, majority 1.00, 0.99 × 2, 0.73 × 2 and minority 0.40 × 2, 0.22 × 2, 0.20; Fe2, majority 1.00 × 3, 0.99 × 2 and minority 0.26 × 2, 0.11 × 3; Fe3, majority 1.00 × 3, 0.91 × 2 and minority 0.31 × 2, 0.14, 0.13 × 2; Ti1, 0.29 × 2, 0.19 × 3 in both spins. Other sites are left out.", "The electrons with a U may settle in several states, and this is the lowest that a search found in this cell.", "Its Fermi level lies about 0.1 eV below a gap of about 0.5 eV, with 1 hole between them for every 30 atoms.", "The crystal comes out as a metal with its U, which suits insulators: a U favours moments, and an order of charges or orbitals that would open a gap can be missed."]}, "run_times": {"relaxation_and_ground_state": ["The learned potential PET-OMat, first guess at the structure, which DFT may not use (30 atoms): 8 s on 4 vCPUs (Intel Xeon).", "r²SCAN+U single point, 13 runs (30 atoms, 36 k-points, spin-polarised): from 31 s (light settings) to 5.1 min on 4 vCPUs, summing to 27 min.", "r²SCAN+U single point, 25 runs (spin-polarised): from 21 s (30 atoms, 72 k-points, light settings) to 1.8 min (60 atoms, 144 k-points) on 16 vCPUs (AMD EPYC), summing to 25 min.", "r²SCAN+U search for the lowest filling of the orbitals, 2 runs (30 atoms, 9 k-points, spin-polarised, light settings): 29 s to 3.9 min each on 4 vCPUs.", "r²SCAN+U relaxation, 4 runs (spin-polarised): from 80 s (30 atoms, 144 k-points, 8 steps) to 4.1 min (60 atoms, 98 k-points, 8 steps) on 16 vCPUs (AMD EPYC), summing to 9.0 min.", "r²SCAN+U single point (30 atoms, 72 k-points, light settings): 49 s on 4 vCPUs (AMD EPYC).", "r²SCAN+U single point with band energies, 2 runs (30 atoms, 288 k-points, spin-polarised): 63 s (bands at 8 k-points) and 1.8 min (bands at 69 k-points) on 16 vCPUs.", "Together these used 12 vCPU-hours."]}}